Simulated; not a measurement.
{"conductor": "Al (fcc)", "boundary": "Σ5 (210)[001] symmetric tilt boundary", "disorientation_deg": 36.9, "guest": "Ni", "series": ["The resistance that guests add to the Σ5 (210)[001] symmetric tilt boundary of Al (fcc)", "The resistance that Ni adds to conductors' grain boundaries"], "method": "Landauer transmission at zero bias between two semi-infinite perfect crystals, from plane-wave PAW DFT in our DFT code, in r²SCAN, PBEsol and LAK (the meta-GGA of Lebeda, Aschebrock and Kümmel), all on one structure. The junction's potential comes from a slab of 58 atoms, with about 15 Å or more of each crystal, k-points that span 38 Å or more, a Gaussian smearing of 0.1 eV and no search for lower electronic states. Each crystal's potential comes from a bulk run of its own. The plane waves fade out smoothly around 480 eV in r²SCAN, 360 eV in PBEsol and 570 eV in LAK. The conductance per area, G, is averaged over the electrons' energies at 300 K, with the atoms at rest, and is summed over 1,953 inequivalent k-points in r²SCAN, which the program refined. With G₁ and G₂ the perfect crystals' ballistic conductances, the specific resistance is 1/G − (1/G₁ + 1/G₂)/2, a formula that takes the arriving electrons' directions to be randomised. 1 fΩ m² is 10⁻¹⁵ Ω m². Those sizes and methods are of the cell with 5.61 guests per nm². The clean boundary has the same cutoffs, in its own repeat.", "structure_found_by": "The clean boundary is flat, ordered and at 0 K. 1,592 trials on interatomic potentials, ranked by the learned potential PET-MAD, proposed its forms. r²SCAN relaxed the best in a periodic bicrystal, whose boundaries are about 15 Å apart, and this is the lowest that ended soundly, or the simplest that ties with it. It was then set between two perfect crystals at r²SCAN's lattice, which were held at the offset of that bicrystal's grains, and r²SCAN relaxed the 21 Å between them again, in a slab with about 7 Å or more of each. At 1.12 guests per nm², a learned potential proposed the guest's sites, r²SCAN relaxed 7 of them, and the lowest sound one was taken. Each denser cell starts from that site in a smaller repeat, with no new search, so it needn't be the lowest form at its coverage, and whether it would form wasn't calculated. Every cell was relaxed as a bicrystal with guests at one of its two boundaries, whose grains could part and slide, and then between perfect crystals as the clean one was. The guests are an ordered array, and not a random one. The dilute guest had no moment over 0.1 μB, so no cell has spin.", "tests": "On 15 ordered grain boundaries in 11 conductors, 25 Å of each crystal in the slab changed the resistance by at most 0.5%. Relaxing a region about 10 Å thicker around each of those boundaries changed its resistance by at most 2%. As a second code, SIESTA with TBtrans repeated 200 of our smaller ordered boundaries in PBEsol, on the same structures and by the same formula. Of those, 95 had a guest, and 183 were drawn at random. It gave no result on 2 more. Our DFT code's whole resistance differed from SIESTA's by a median 1.3%, and by at most 20%. In seven null tests, in which the guest was the host's own atom in a shaken supercell, the resistance came within 1.5% of the clean boundary's, and our margin for a real change is twice that. Without the refined run, what the guests add in the main method moved by a median 0.2% of the clean boundary's resistance, and by at most 3%, in 51 cells of 19 cases. A null test at copper's coherent twin was then 3.6% off, so without that run the margin is 7% at a boundary that reflects under a tenth.", "lab_check": "We found no usable measurement of what a known amount of an impurity adds to a boundary's resistance. On elemental metals' clean boundaries this method missed its lab check, as in earlier studies, since real polycrystals resisted up to several times as much.", "the_dilute_site": {"about": "In r²SCAN, PBEsol and RPBE, on r²SCAN's structures, scaled to each method's lattice, at a fixed length and at 0 K. A negative energy favours the boundary over the guest's lowest site in the bulk. In 20 tests, twice the area moved such an energy by about 0.04 eV on average (3 to 6% of the mean size), and by 0.2 eV at most. The lab check above isn't of these energies.", "sort": "an added atom", "distance_from_the_boundary's_plane_A": 0.01, "segregation_energy_eV": {"r²SCAN": -0.99, "PBEsol": -1.0, "RPBE": -0.85}}, "by_coverage": [{"guests_per_nm2": 1.12, "guests'_spacing_along_their_rows_and_between_those_A": [8.9, 10.0], "doubts": ["Some of these results are doubtful; see the notes after them."], "results": {"r²SCAN": {"specific_resistance_fOhm_m2": 0.463, "conductance_per_fOhm_m2": 0.8543, "perfect_crystal's_ballistic_conductance_per_fOhm_m2": 1.41, "percent_of_channels_reflected": 39.5, "program's_estimate_of_the_k_sum's_error_in_the_conductance_percent": 0.8}, "PBEsol": {"specific_resistance_fOhm_m2": 0.413, "conductance_per_fOhm_m2": 0.9237, "perfect_crystal's_ballistic_conductance_per_fOhm_m2": 1.49, "percent_of_channels_reflected": 38.1, "program's_estimate_of_the_k_sum's_error_in_the_conductance_percent": 0.7}, "LAK": {"specific_resistance_fOhm_m2": 0.477, "conductance_per_fOhm_m2": 0.8339, "perfect_crystal's_ballistic_conductance_per_fOhm_m2": 1.38, "percent_of_channels_reflected": 39.8, "program's_estimate_of_the_k_sum's_error_in_the_conductance_percent": 0.8}}, "clean_boundary's_specific_resistance_fOhm_m2": {"r²SCAN": 0.437, "PBEsol": 0.386, "LAK": 0.45}, "added_resistance_fOhm_m2": {"r²SCAN": 0.026, "PBEsol": 0.027, "LAK": 0.027}, "added_as_percent_of_the_clean": {"r²SCAN": 6, "PBEsol": 7, "LAK": 6}, "agreement": "All 3 methods with a value have it raise the resistance, by 6% to 7%.", "in_r²SCAN": {"guest's_neighbours_within_1.25_times_its_shortest_bonds_A": {"Al": [2.4, 2.4, 2.48, 2.48, 2.48, 2.48, 2.52, 2.67, 2.67]}, "widening_over_the_clean_boundary_A": 0.05, "grains'_slide_from_the_start_A": 0.0, "largest_change_in_a_distance_under_3.5_A_from_the_start_A": 0.03, "guest's_Bader_charge_e": "left out, as the program doubted its basins"}, "notes_on_the_results": {"doubts": ["In r²SCAN and PBEsol and LAK this cell or the clean one lacks the second, refined self-consistent run, so their difference is less sure."]}}, {"guests_per_nm2": 2.8, "guests'_spacing_along_their_rows_and_between_those_A": [4.9, 7.3], "doubts": ["Some of these results are doubtful; see the notes after them."], "results": {"r²SCAN": {"specific_resistance_fOhm_m2": 0.476, "conductance_per_fOhm_m2": 0.8443, "perfect_crystal's_ballistic_conductance_per_fOhm_m2": 1.41, "percent_of_channels_reflected": 40.2, "program's_estimate_of_the_k_sum's_error_in_the_conductance_percent": 0.6}, "PBEsol": {"specific_resistance_fOhm_m2": 0.433, "conductance_per_fOhm_m2": 0.9066, "perfect_crystal's_ballistic_conductance_per_fOhm_m2": 1.49, "percent_of_channels_reflected": 39.2, "program's_estimate_of_the_k_sum's_error_in_the_conductance_percent": 0.6}, "LAK": {"specific_resistance_fOhm_m2": 0.492, "conductance_per_fOhm_m2": 0.8233, "perfect_crystal's_ballistic_conductance_per_fOhm_m2": 1.38, "percent_of_channels_reflected": 40.5, "program's_estimate_of_the_k_sum's_error_in_the_conductance_percent": 0.7}}, "clean_boundary's_specific_resistance_fOhm_m2": {"r²SCAN": 0.437, "PBEsol": 0.386, "LAK": 0.45}, "added_resistance_fOhm_m2": {"r²SCAN": 0.04, "PBEsol": 0.047, "LAK": 0.043}, "added_as_percent_of_the_clean": {"r²SCAN": 9, "PBEsol": 12, "LAK": 9}, "agreement": "All 3 methods with a value have it raise the resistance, by 9% to 12%.", "in_r²SCAN": {"guest's_neighbours_within_1.25_times_its_shortest_bonds_A": {"Al": [2.4, 2.4, 2.48, 2.48, 2.48, 2.48, 2.56, 2.68, 2.73]}, "widening_over_the_clean_boundary_A": 0.17, "grains'_slide_from_the_start_A": 0.01, "largest_change_in_a_distance_under_3.5_A_from_the_start_A": 0.13, "guest's_Bader_charge_e": "left out, as the program doubted its basins"}, "notes_on_the_results": {"doubts": ["In r²SCAN and PBEsol and LAK this cell or the clean one lacks the second, refined self-consistent run, so their difference is less sure."]}}, {"guests_per_nm2": 5.61, "guests'_spacing_along_their_rows_and_between_those_A": [4.0, 4.5], "doubts": ["Some of these results are doubtful; see the notes after them."], "results": {"r²SCAN": {"specific_resistance_fOhm_m2": 0.546, "conductance_per_fOhm_m2": 0.7974, "perfect_crystal's_ballistic_conductance_per_fOhm_m2": 1.41, "percent_of_channels_reflected": 43.5, "program's_estimate_of_the_k_sum's_error_in_the_conductance_percent": 0.6}, "PBEsol": {"specific_resistance_fOhm_m2": 0.506, "conductance_per_fOhm_m2": 0.8503, "perfect_crystal's_ballistic_conductance_per_fOhm_m2": 1.49, "percent_of_channels_reflected": 43.0, "program's_estimate_of_the_k_sum's_error_in_the_conductance_percent": 0.6}, "LAK": {"specific_resistance_fOhm_m2": 0.558, "conductance_per_fOhm_m2": 0.781, "perfect_crystal's_ballistic_conductance_per_fOhm_m2": 1.39, "percent_of_channels_reflected": 43.6, "program's_estimate_of_the_k_sum's_error_in_the_conductance_percent": 0.6}}, "clean_boundary's_specific_resistance_fOhm_m2": {"r²SCAN": 0.437, "PBEsol": 0.386, "LAK": 0.45}, "added_resistance_fOhm_m2": {"r²SCAN": 0.109, "PBEsol": 0.12, "LAK": 0.109}, "added_as_percent_of_the_clean": {"r²SCAN": 25, "PBEsol": 31, "LAK": 24}, "agreement": "All 3 methods with a value have it raise the resistance, by 24% to 31%.", "in_r²SCAN": {"guest's_neighbours_within_1.25_times_its_shortest_bonds_A": {"Al": [2.41, 2.41, 2.49, 2.49, 2.49, 2.49, 2.55, 2.76, 2.76]}, "widening_over_the_clean_boundary_A": 0.25, "grains'_slide_from_the_start_A": 0.01, "largest_change_in_a_distance_under_3.5_A_from_the_start_A": 0.14, "guest's_Bader_charge_e": "left out, as the program doubted its basins"}, "notes_on_the_results": {"doubts": ["In r²SCAN and PBEsol and LAK this cell or the clean one lacks the second, refined self-consistent run, so their difference is less sure."]}}], "the_boundary": {"about": "In r²SCAN, for the clean boundary in the periodic bicrystal. A bond joins atoms within 3.41 Å. An atom is disturbed if its neighbours lie, as a root mean square, over a tenth of the shortest bond from their places in either grain.", "lattice_constants_A": [3.995, 3.995, 3.995], "energy_J_m2": 0.65, "excess_volume_A3_per_A2": 0.49, "repeat's_area_A2": 17.8, "the_boundary's_plane_is": "a mirror", "disturbed_atoms_per_nm2": 28.0, "net_bonds_missing_per_nm2": 16.8, "shortest_distances_A": {"bicrystal": {"Al–Al": 2.54}, "bulk": {"Al–Al": 2.82}}}, "structure_at_5.61_guests_per_nm2": {"guest's_place_among_the_atoms_between_counted_from_0": 11, "repeat_in_the_plane_A": [[3.9947, 0.0, 0.0], [-1.9973, 4.4662, 0.0]], "lower_crystal": {"fills_the_heights_below_A": 4.301, "vectors_A": [[-3.9947, 0.0, 0.0], [-1.9973, -4.4662, 0.0], [-1.9973, -1.7865, 0.8932]], "atoms_A": [["Al", 0.0, -0.029, 7.427]]}, "atoms_between_A": [["Al", 0.0, 0.854, 4.764], ["Al", 0.0, 3.524, 5.656], ["Al", 1.998, 1.729, 6.537], ["Al", 1.998, 4.405, 7.435], ["Al", 0.0, 2.616, 8.338], ["Al", 1.998, 0.828, 9.231], ["Al", 1.998, 3.506, 10.128], ["Al", 0.0, 1.74, 11.02], ["Al", 0.0, 4.419, 11.95], ["Al", 1.997, 2.716, 12.858], ["Al", 0.0, 0.911, 13.652], ["Ni", 1.997, 1.576, 14.981], ["Al", 0.0, 3.488, 14.982], ["Al", 0.0, 0.91, 16.311], ["Al", 1.997, 2.715, 17.104], ["Al", 0.0, 4.416, 18.013], ["Al", 0.0, 1.736, 18.943], ["Al", 1.997, 3.502, 19.835], ["Al", 1.997, 0.824, 20.731], ["Al", 0.0, 2.611, 21.624], ["Al", 1.997, 4.399, 22.528], ["Al", 1.997, 1.722, 23.425], ["Al", 0.0, 3.516, 24.307], ["Al", 0.0, 0.846, 25.199]], "upper_crystal": {"fills_the_heights_above_A": 25.662, "vectors_A": [[3.9947, 0.0, 0.0], [1.9973, 4.4662, 0.0], [1.9973, 1.7865, 0.8932]], "atoms_A": [["Al", 0.0, -0.038, 22.536]]}}, "run_times": ["r²SCAN relaxation between two leads, in our DFT code, 2 runs (39 to 40 atoms): 9 to 36 s each on 16 vCPUs (AMD EPYC, AMD EPYC 9755).", "r²SCAN relaxation of a bicrystal and its third vector, in our DFT code, 2 runs (160 to 161 atoms): 14 to 73 s each on 32 vCPUs (AMD EPYC).", "r²SCAN relaxation between two leads, in our DFT code, 2 runs (79 to 196 atoms): 35 to 118 s each on 32 vCPUs (AMD EPYC).", "r²SCAN transmission in our DFT code, 2 runs (115 to 286 atoms): 803 to 3,400 s each on 32 vCPUs (AMD EPYC).", "PBEsol transmission in our DFT code, 2 runs (115 to 286 atoms): 462 to 4,243 s each on 32 vCPUs (AMD EPYC, Intel Xeon).", "LAK transmission in our DFT code, 2 runs (115 to 286 atoms): 951 to 17,058 s each on 32 vCPUs (AMD EPYC).", "r²SCAN transmission in our DFT code, 2 runs (57 to 58 atoms): 338 to 1,074 s each on 16 vCPUs (AMD EPYC 9755, Intel Xeon).", "PBEsol transmission in our DFT code, 2 runs (57 to 58 atoms): 363 to 635 s each on 16 vCPUs (Intel Xeon).", "LAK transmission in our DFT code, 2 runs (57 to 58 atoms): 260 to 1,712 s each on 16 vCPUs (AMD EPYC 9R45, Intel Xeon).", "r²SCAN relaxation of a bicrystal and its third vector, in our DFT code, 4 runs (32 to 65 atoms): 10 to 24 s each on 16 vCPUs (AMD EPYC, AMD EPYC 9755, Intel Xeon 6975P-C)."]}